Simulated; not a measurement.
{"material": "amorphous Al₃₂Hf₃₁Si₂₆Sc₁₁ oxide", "nominal_atomic_percent": {"Al": 11.49, "Hf": 11.13, "O": 64.09, "Sc": 3.95, "Si": 9.34}, "how_its_cells_were_made": "The learned potential PET-MAD-S 1.6 cooled 6 melts of about 101 atoms (starting temperature 4000 to 4400 K) at 89 to 98 K/ps, with its pressure corrected to DFT's, to 45% of their starting temperature, and then to 300 K in a few ps. VASP, in r²SCAN+rVV10 without spin, then relaxed each glass's atoms and volume at 0 K. Springs kept the hot anions from pairing. So fast a quench leaves more disorder than a real glass has, and the composition may really crystallise or unmix.", "cell": "Number 1 of 6. One cell's values scatter about the glass's.", "atoms_in_the_cell": {"Al": 12, "Hf": 11, "O": 64, "Sc": 4, "Si": 9}, "structure": {"method": "A learned potential's quench, last relaxed in r²SCAN+rVV10 by our DFT code.", "cubic_cell_side_angstrom": 10.518, "positions_angstrom": {"Al": [[1.49, 2.19, 8.53], [9.53, 6.82, 8.47], [3.92, 2.43, 4.84], [1.4, 7.07, 0.43], [7.68, 1.57, 10.35], [2.13, 8.02, 4.85], [8.17, 3.82, 7.76], [1.69, 5.15, 8.78], [10.01, 3.0, 10.24], [8.64, 9.46, 8.34], [6.26, 5.34, 1.39], [9.76, 8.53, 5.59]], "Hf": [[6.66, 7.57, 3.92], [4.82, 3.56, 9.14], [10.05, 5.64, 5.3], [6.63, 6.2, 8.78], [10.2, 10.45, 0.19], [3.17, 9.48, 1.65], [5.24, 10.44, 4.38], [3.88, 0.52, 7.83], [1.42, 8.5, 7.92], [8.52, 0.7, 5.07], [7.16, 4.05, 4.34]], "O": [[5.25, 6.48, 2.3], [9.1, 4.97, 3.37], [6.35, 5.77, 4.49], [8.56, 2.82, 9.23], [5.59, 7.57, 9.88], [6.1, 2.31, 10.32], [4.93, 1.68, 3.56], [0.64, 6.7, 9.22], [3.95, 3.49, 0.63], [5.46, 6.68, 7.24], [3.37, 4.74, 8.54], [10.45, 6.73, 1.62], [1.98, 9.35, 3.54], [8.05, 2.25, 3.72], [8.62, 5.37, 8.58], [1.1, 8.96, 0.85], [1.04, 9.19, 5.99], [0.54, 1.43, 9.79], [10.31, 9.18, 8.98], [8.5, 4.6, 6.0], [2.88, 7.39, 1.57], [8.84, 9.79, 6.63], [3.81, 0.76, 5.8], [3.22, 2.06, 8.88], [2.85, 7.77, 9.27], [2.08, 10.34, 8.11], [6.31, 3.87, 2.41], [5.42, 8.54, 5.38], [4.68, 9.33, 2.86], [0.73, 3.71, 9.13], [8.0, 2.26, 6.72], [1.32, 2.35, 6.77], [4.09, 9.75, 10.35], [10.16, 7.27, 6.87], [8.33, 0.09, 9.6], [1.6, 3.11, 1.66], [8.06, 7.82, 8.62], [6.42, 4.23, 7.95], [5.48, 1.82, 7.88], [9.87, 4.15, 1.11], [3.18, 3.77, 5.61], [0.53, 7.28, 4.39], [7.23, 10.09, 3.74], [2.39, 1.86, 3.89], [9.85, 9.78, 4.28], [3.39, 7.05, 4.13], [4.72, 9.08, 7.91], [0.67, 4.11, 4.68], [5.81, 5.07, 10.25], [0.66, 0.83, 2.24], [3.26, 1.0, 1.56], [3.08, 4.97, 2.58], [2.0, 5.36, 0.21], [9.09, 9.65, 1.73], [1.11, 5.08, 6.9], [10.21, 1.68, 4.7], [5.73, 3.04, 5.49], [6.5, 0.57, 5.88], [7.9, 5.94, 1.23], [3.03, 7.87, 6.47], [7.05, 8.26, 2.09], [6.81, 0.52, 1.33], [8.49, 7.49, 4.76], [9.17, 1.77, 0.93]], "Sc": [[5.34, 2.19, 1.6], [0.08, 8.6, 2.76], [9.78, 2.64, 2.82], [1.15, 0.42, 4.82]], "Si": [[7.5, 9.79, 2.09], [6.4, 2.04, 6.59], [9.33, 5.51, 1.79], [1.62, 3.78, 5.98], [2.67, 4.27, 1.19], [3.69, 6.47, 2.7], [2.03, 1.69, 2.31], [4.66, 7.9, 6.67], [4.35, 8.42, 9.48]]}}, "density": {"method": "The volume that VASP's r²SCAN+rVV10 gave after the learned potential's quench.", "known_error": "It was 4% from the measured density (root mean square) in 45 oxide glasses and dense films.", "g_per_cm3": 5.34}, "thermal_conductivity": {"method": "Calculated by the harmonic theory of Allen and Feldman, in r²SCAN+rVV10 without spin, by our plane-wave PAW DFT code. That relaxed the cell's atoms again at its volume, to 0.003 eV/Å, and found its force constants by perturbation theory, at 500 eV and Γ. They were interpolated to 4×4×4 wavevectors, with the long-ranged forces of the Born charges. A mode's diffusivity sums its couplings to the others by the heat flux, and we gave that sum's delta function a Gaussian's standard deviation of 1.4 meV, which is four spacings of the lower half of the modes. The modes have Bose–Einstein statistics, and the structure is frozen at every temperature. Anharmonicity, the long free paths of sound waves, any electrons' heat and a film's interfaces are left out.", "known_error": "It usually reads low, and it failed its check on films. For about 55 bulk oxide glasses at room temperature, it gave a median 0.8 of the measured value, and 0.65 to 1.1 for eight in ten. About a quarter of those were measured as diffusivities, which we multiplied by our own heat capacities. For 19 oxide and nitride films the median was 0.8 too, but that range was 0.5 to 1.6, and it predicted the changes between one laboratory's films no better than assuming none. In–Zn and In–Ga–Zn oxides read 0.45 to 0.75, and no oxide of Hf or Zr could be checked. Other temperatures are nearly unchecked, and the cold values can be much lower still, as Si₃N₄'s was at 100 K.", "at_300_k_w_per_m_k": 0.886, "along_x_y_and_z_at_300_k_w_per_m_k": [0.85, 0.904, 0.905], "by_temperature_w_per_m_k": {"100 K": 0.389, "150 K": 0.57, "200 K": 0.709, "250 K": 0.811, "300 K": 0.886, "400 K": 0.985, "500 K": 1.04, "600 K": 1.08}}, "dielectric_response": {"method": "Perturbation theory in r²SCAN+rVV10 by our DFT code, on a shifted 2×2×2 mesh, with the ions' part from the harmonic modes at Γ. One soft mode can dominate that part in a cell.", "known_error": "These weren't themselves checked against measurements. In 356 oxide cells both constants were a median 2% above those of a method in VASP, whose static constant erred by about 25% against measured oxides. That one was 1.6 to 1.8 times too high for five of nine films with much La or Zr, and only 0.4 to 0.6 of the four highest measured constants, those of Nb₂O₅, SrTa₂O₆, LaLuO₃ and a bismuth borate.", "electronic_dielectric_constant": 3.39, "static_dielectric_constant": 12.9, "mean_born_charges_e": {"Al": 2.95, "Hf": 4.76, "O": -2.06, "Sc": 3.58, "Si": 3.31}}, "run_times": ["r²SCAN+rVV10 relaxation, perturbation theory with a field and Allen–Feldman sums in our DFT code (100 atoms): 526 s on 16 vCPUs (AMD EPYC)."]}